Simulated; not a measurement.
{"formula": "SiO2", "space_group": "I-43m", "property": "band gap", "method": {"name": "HSE06, without phonons or spin–orbit coupling, but for the values that name the coupling", "program": "dft"}, "caution": "The crystal's structure or ground state is in some doubt; see the notes after the results.", "values": {"band_gap_eV": 7.49, "gap_type": "indirect", "valence_top_at": "H", "conduction_bottom_at": "Γ", "least_direct_gap_eV": 7.66, "least_direct_gap_at": "Γ", "band_gap_with_spin_orbit_eV": 7.49}, "measured": ["Measured on SiO2 (quartz, P3121): band gap 9.0 eV (approximate).", "Measured on SiO2 (amorphous, fused silica): band gap 9.0 eV (298 K).", "Measured on SiO2 (P42/mnm): optical gap 8.75 eV (single crystal, 290 K, optical absorption threshold)."], "structure": {"cell": {"a": 8.774}, "sites": [["Si", "12d", 0.25, 0.5, 0], ["O", "24g", 0.1452, 0.1452, 0.4597]], "relaxed_in": "r²SCAN", "starting_structure": "a calculated one from the Materials Project"}, "ground_state": {"method": "r²SCAN", "program": "dft", "energy_above_hull_meV_per_atom": 16, "band_gap_eV": 6.52, "magnetic_order": "none"}, "notes_on_the_results": {"notes": ["Spin–orbit coupling doesn't change the gap in r²SCAN on this structure, and so is taken not to change HSE06's.", "The remaining notes are on the crystal's structure and ground state.", "The crystal lies 16 meV per atom above another structure of this formula, a measured one (COD 9005017) in space group P3_221."], "on_the_method": {"known_error": "In our tests on 19 crystals other than halides to which it gave over 6 eV, HSE06 missed the measured gap, mostly an edge of absorption, by 0.65 eV on average, and was usually too narrow."}}, "run_times": {"this_property": ["HSE06 single point with band energies (18 atoms, 3×3×3 k-mesh, bands at 3 k-points): 26 s on 16 vCPUs (AMD EPYC).", "r²SCAN+SOC single point with band energies (18 atoms, 3×3×3 k-mesh, with a search for the band edges over many further k-points): 29 s on 16 vCPUs (AMD EPYC).", "Together these used 15 vCPU-minutes.", "Of these, the runs added for a study of the band edges with spin–orbit coupling (methods run: r²SCAN+SOC) used 7.7 vCPU-minutes.", "A calculation may also rest on runs that weren't added for it."]}}